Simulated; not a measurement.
{"material": "amorphous Ti₀.₆Zr₀.₄O₂ on 4H-SiC", "family": "amorphous insulators on GaN and silicon carbide", "design": {"channel": "4H-SiC", "host": "Ti", "guest": "Zr", "share": 0.4, "nitrogen": 0}, "what": "one periodic stack of amorphous Ti₀.₆Zr₀.₄O₂ and 4H-SiC(0001), with two interfaces", "formula": "Ti19Zr13C120H24O76Si120", "method": "Quenched from the melt with the learned potential PET-MAD, and partly relaxed in r²SCAN with the channel's inner planes held. The barriers use this stack's line-up, HSE06 edges for the channel, and dielectric-dependent PBE0 edges for the vibrating glass. The channel is two mirrored halves, whose backs are capped with hydrogen and face each other across a gap.", "check_against_measurements": {"summary": "Barriers for holes were compared with 18 photoemission values from three groups, mostly of simple oxides on GaN. A change of insulator within one group's values was 0.63 eV off, against 1.03 eV for predicting no change, but among the metal oxides alone it was hardly better than predicting no change. Barriers for electrons failed the same check (1.6 eV off, no better than no change), and oxynitrides, the interface's own dipole and the other properties are unchecked.", "properties": {"barrier for holes": {"bar": "missed, with an error in a change of 0.63 eV, where 0.5 was allowed and predicting no change gives 1.03", "least_change_taken_as_resolved": "0.65 eV"}}, "failed": {"barrier for electrons": "an error in a change of 1.63 eV, against a bar of 0.50 and 1.60 for predicting no change"}}, "known_limit": "Against 12 measured cases on GaN and SiC, ten of this method's conduction edges were within about 0.8 eV, as often high as low. MgO's was about 3 eV too low, and that of an oxide of Al and Ti 1.5 eV too high. So a change in the barrier for electrons between insulators was no better than predicting none.", "caveats": ["By our own rule, a cell is partly crystallised if its cations' strongest Bragg peak is over half a perfect crystal's. Glassy ones have 0.15 to 0.4 of it, and some lie between.", "The hybrid's gaps of these glasses can miss those of real films by about 2 eV either way. Silica's is 9.9 eV against a measured 8.9 (Afanas'ev and Stesmans, 2000), and MgO's barriers on GaN are 2.3 eV for holes and 0.1 for electrons, against a measured 1.2 and 2.8 (Supardan and colleagues, 2019)."], "quench_ps": 13.8, "partly_crystallised": false, "strongest_bragg_peak_of_the_cations": 0.186, "barriers_ev": {"electrons": -0.175, "holes": 2.01}, "r2scan_gap_at_one_k_point_ev": 1.93, "largest_force_left_ev_angstrom": 0.146, "structure_from_learned_potential": {"lattice_angstrom": [[9.228, 5.328, 0.0], [-9.228, 5.328, 0.0], [0.0, 0.0, 44.568]], "sites_fractional": [["Si", 0.0019, 0.4983, 0.6163], ["Si", 0.1676, 0.8315, 0.6138], ["Si", 0.0037, 0.9994, 0.614], ["Si", 0.1686, 0.3315, 0.6144], ["Si", 0.3396, 0.6685, 0.616], ["Si", 0.334, 0.1644, 0.6147], ["Si", 0.498, 0.4992, 0.6161], ["Si", 0.6725, 0.8366, 0.6162], ["Si", 0.5023, 0.0017, 0.6148], ["Si", 0.6675, 0.3304, 0.6154], ["Si", 0.834, 0.6664, 0.6152], ["Si", 0.8391, 0.1689, 0.615], ["C", 0.1688, 0.6645, 0.6019], ["C", 0.3341, 0.9993, 0.6003], ["C", 0.1696, 0.1662, 0.6003], ["C", 0.3343, 0.4997, 0.6009], ["C", 0.5047, 0.8355, 0.6014], ["C", 0.5007, 0.3333, 0.6017], ["C", 0.6662, 0.6659, 0.6018], ["C", 0.8368, 0.0007, 0.601], ["C", 0.6703, 0.1668, 0.6006], ["C", 0.8352, 0.4988, 0.6018], ["C", 0.0006, 0.8315, 0.6001], ["C", 0.0039, 0.3356, 0.6007], ["Si", 0.1668, 0.6657, 0.5589], ["Si", 0.3334, 0.0, 0.5583], ["Si", 0.1672, 0.1666, 0.5582], ["Si", 0.3336, 0.5001, 0.5587], ["Si", 0.5011, 0.8338, 0.5589], ["Si", 0.5, 0.3335, 0.5589], ["Si", 0.6661, 0.6664, 0.559], ["Si", 0.8334, 0.9999, 0.5586], ["Si", 0.6674, 0.1666, 0.5586], ["Si", 0.8337, 0.4996, 0.559], ["Si", 0.9998, 0.8329, 0.5582], ["Si", 0.0007, 0.3342, 0.5585], ["C", 0.1667, 0.5, 0.5444], ["C", 0.3333, 0.8333, 0.5444], ["C", 0.1667, 1.0, 0.5444], ["C", 0.3333, 0.3333, 0.5444], ["C", 0.5, 0.6667, 0.5444], ["C", 0.5, 0.1667, 0.5444], ["C", 0.6667, 0.5, 0.5444], ["C", 0.8333, 0.8333, 0.5444], ["C", 0.6667, 1.0, 0.5444], ["C", 0.8333, 0.3333, 0.5444], ["C", 0.0, 0.6667, 0.5444], ["C", 0.0, 0.1667, 0.5444], ["Si", 0.1667, 0.5, 0.5019], ["Si", 0.3333, 0.8333, 0.5019], ["Si", 0.1667, 1.0, 0.5019], ["Si", 0.3333, 0.3333, 0.5019], ["Si", 0.5, 0.6667, 0.5019], ["Si", 0.5, 0.1667, 0.5019], ["Si", 0.6667, 0.5, 0.5019], ["Si", 0.8333, 0.8333, 0.5019], ["Si", 0.6667, 1.0, 0.5019], ["Si", 0.8333, 0.3333, 0.5019], ["Si", 0.0, 0.6667, 0.5019], ["Si", 0.0, 0.1667, 0.5019], ["C", 0.1667, 0.6667, 0.4877], ["C", 0.3333, 0.0, 0.4877], ["C", 0.1667, 0.1667, 0.4877], ["C", 0.3333, 0.5, 0.4877], ["C", 0.5, 0.8333, 0.4877], ["C", 0.5, 0.3333, 0.4877], ["C", 0.6667, 0.6667, 0.4877], ["C", 0.8333, 0.0, 0.4877], ["C", 0.6667, 0.1667, 0.4877], ["C", 0.8333, 0.5, 0.4877], ["C", 0.0, 0.8333, 0.4877], ["C", 0.0, 0.3333, 0.4877], ["Si", 0.1667, 0.6667, 0.4454], ["Si", 0.3333, 0.0, 0.4454], ["Si", 0.1667, 0.1667, 0.4454], ["Si", 0.3333, 0.5, 0.4454], ["Si", 0.5, 0.8333, 0.4454], ["Si", 0.5, 0.3333, 0.4454], ["Si", 0.6667, 0.6667, 0.4454], ["Si", 0.8333, 0.0, 0.4454], ["Si", 0.6667, 0.1667, 0.4454], ["Si", 0.8333, 0.5, 0.4454], ["Si", 0.0, 0.8333, 0.4454], ["Si", 0.0, 0.3333, 0.4454], ["C", 1.0, 0.5, 0.4314], ["C", 0.1667, 0.8333, 0.4314], ["C", 0.0, 0.0, 0.4314], ["C", 0.1667, 0.3333, 0.4314], ["C", 0.3333, 0.6667, 0.4314], ["C", 0.3333, 0.1667, 0.4314], ["C", 0.5, 0.5, 0.4314], ["C", 0.6667, 0.8333, 0.4314], ["C", 0.5, 1.0, 0.4314], ["C", 0.6667, 0.3333, 0.4314], ["C", 0.8333, 0.6667, 0.4314], ["C", 0.8333, 0.1667, 0.4314], ["Si", 1.0, 0.5, 0.3889], ["Si", 0.1667, 0.8333, 0.3889], ["Si", 0.0, 0.0, 0.3889], ["Si", 0.1667, 0.3333, 0.3889], ["Si", 0.3333, 0.6667, 0.3889], ["Si", 0.3333, 0.1667, 0.3889], ["Si", 0.5, 0.5, 0.3889], ["Si", 0.6667, 0.8333, 0.3889], ["Si", 0.5, 1.0, 0.3889], ["Si", 0.6667, 0.3333, 0.3889], ["Si", 0.8333, 0.6667, 0.3889], ["Si", 0.8333, 0.1667, 0.3889], ["C", 0.1667, 0.6667, 0.3748], ["C", 0.3333, 0.0, 0.3748], ["C", 0.1667, 0.1667, 0.3748], ["C", 0.3333, 0.5, 0.3748], ["C", 0.5, 0.8333, 0.3748], ["C", 0.5, 0.3333, 0.3748], ["C", 0.6667, 0.6667, 0.3748], ["C", 0.8333, 0.0, 0.3748], ["C", 0.6667, 0.1667, 0.3748], ["C", 0.8333, 0.5, 0.3748], ["C", 0.0, 0.8333, 0.3748], ["C", 0.0, 0.3333, 0.3748], ["H", 0.1667, 0.6667, 0.3507], ["H", 0.3333, 0.0, 0.3507], ["H", 0.1667, 0.1667, 0.3507], ["H", 0.3333, 0.5, 0.3507], ["H", 0.5, 0.8333, 0.3507], ["H", 0.5, 0.3333, 0.3507], ["H", 0.6667, 0.6667, 0.3507], ["H", 0.8333, 0.0, 0.3507], ["H", 0.6667, 0.1667, 0.3507], ["H", 0.8333, 0.5, 0.3507], ["H", 0.0, 0.8333, 0.3507], ["H", 0.0, 0.3333, 0.3507], ["Si", 0.9946, 0.5028, 0.0013], ["Si", 0.1642, 0.837, 0.999], ["Si", 0.0058, 0.0049, 0.998], ["Si", 0.1656, 0.3397, 0.9996], ["Si", 0.3301, 0.6672, 0.9992], ["Si", 0.3326, 0.1696, 0.0011], ["Si", 0.4992, 0.5039, 0.0012], ["Si", 0.6655, 0.8365, 0.9992], ["Si", 0.5012, 0.0034, 0.0], ["Si", 0.6622, 0.3368, 0.0001], ["Si", 0.8324, 0.6707, 0.0007], ["Si", 0.8355, 0.1739, 0.9986], ["C", 0.1645, 0.6696, 0.0133], ["C", 0.3331, 0.0013, 0.0139], ["C", 0.1665, 0.1724, 0.0135], ["C", 0.3309, 0.5025, 0.0144], ["C", 0.4986, 0.8354, 0.0134], ["C", 0.4976, 0.3359, 0.0149], ["C", 0.6667, 0.672, 0.0143], ["C", 0.8353, 0.0045, 0.0115], ["C", 0.6679, 0.1703, 0.0136], ["C", 0.8292, 0.5019, 0.0146], ["C", 0.0001, 0.8379, 0.0142], ["C", 0.9987, 0.3371, 0.0141], ["Si", 0.1665, 0.6674, 0.0561], ["Si", 0.3332, 0.9998, 0.0564], ["Si", 0.1666, 0.1678, 0.0562], ["Si", 0.3325, 0.5001, 0.0565], ["Si", 0.4996, 0.8335, 0.0562], ["Si", 0.4996, 0.3337, 0.0568], ["Si", 0.6669, 0.668, 0.0565], ["Si", 0.8338, 0.0007, 0.0555], ["Si", 0.6672, 0.1673, 0.0562], ["Si", 0.8324, 0.5001, 0.0567], ["Si", 0.0002, 0.8345, 0.0563], ["Si", 0.9996, 0.3337, 0.0565], ["C", 0.1667, 0.5, 0.0705], ["C", 0.3333, 0.8333, 0.0705], ["C", 0.1667, 1.0, 0.0705], ["C", 0.3333, 0.3333, 0.0705], ["C", 0.5, 0.6667, 0.0705], ["C", 0.5, 0.1667, 0.0705], ["C", 0.6667, 0.5, 0.0705], ["C", 0.8333, 0.8333, 0.0705], ["C", 0.6667, 1.0, 0.0705], ["C", 0.8333, 0.3333, 0.0705], ["C", 0.0, 0.6667, 0.0705], ["C", 0.0, 0.1667, 0.0705], ["Si", 0.1667, 0.5, 0.113], ["Si", 0.3333, 0.8333, 0.113], ["Si", 0.1667, 1.0, 0.113], ["Si", 0.3333, 0.3333, 0.113], ["Si", 0.5, 0.6667, 0.113], ["Si", 0.5, 0.1667, 0.113], ["Si", 0.6667, 0.5, 0.113], ["Si", 0.8333, 0.8333, 0.113], ["Si", 0.6667, 1.0, 0.113], ["Si", 0.8333, 0.3333, 0.113], ["Si", 0.0, 0.6667, 0.113], ["Si", 0.0, 0.1667, 0.113], ["C", 0.1667, 0.6667, 0.1271], ["C", 0.3333, 0.0, 0.1271], ["C", 0.1667, 0.1667, 0.1271], ["C", 0.3333, 0.5, 0.1271], ["C", 0.5, 0.8333, 0.1271], ["C", 0.5, 0.3333, 0.1271], ["C", 0.6667, 0.6667, 0.1271], ["C", 0.8333, 0.0, 0.1271], ["C", 0.6667, 0.1667, 0.1271], ["C", 0.8333, 0.5, 0.1271], ["C", 0.0, 0.8333, 0.1271], ["C", 0.0, 0.3333, 0.1271], ["Si", 0.1667, 0.6667, 0.1695], ["Si", 0.3333, 0.0, 0.1695], ["Si", 0.1667, 0.1667, 0.1695], ["Si", 0.3333, 0.5, 0.1695], ["Si", 0.5, 0.8333, 0.1695], ["Si", 0.5, 0.3333, 0.1695], ["Si", 0.6667, 0.6667, 0.1695], ["Si", 0.8333, 0.0, 0.1695], ["Si", 0.6667, 0.1667, 0.1695], ["Si", 0.8333, 0.5, 0.1695], ["Si", 0.0, 0.8333, 0.1695], ["Si", 0.0, 0.3333, 0.1695], ["C", 1.0, 0.5, 0.1835], ["C", 0.1667, 0.8333, 0.1835], ["C", 0.0, 0.0, 0.1835], ["C", 0.1667, 0.3333, 0.1835], ["C", 0.3333, 0.6667, 0.1835], ["C", 0.3333, 0.1667, 0.1835], ["C", 0.5, 0.5, 0.1835], ["C", 0.6667, 0.8333, 0.1835], ["C", 0.5, 1.0, 0.1835], ["C", 0.6667, 0.3333, 0.1835], ["C", 0.8333, 0.6667, 0.1835], ["C", 0.8333, 0.1667, 0.1835], ["Si", 1.0, 0.5, 0.226], ["Si", 0.1667, 0.8333, 0.226], ["Si", 0.0, 0.0, 0.226], ["Si", 0.1667, 0.3333, 0.226], ["Si", 0.3333, 0.6667, 0.226], ["Si", 0.3333, 0.1667, 0.226], ["Si", 0.5, 0.5, 0.226], ["Si", 0.6667, 0.8333, 0.226], ["Si", 0.5, 1.0, 0.226], ["Si", 0.6667, 0.3333, 0.226], ["Si", 0.8333, 0.6667, 0.226], ["Si", 0.8333, 0.1667, 0.226], ["C", 0.1667, 0.6667, 0.2401], ["C", 0.3333, 0.0, 0.2401], ["C", 0.1667, 0.1667, 0.2401], ["C", 0.3333, 0.5, 0.2401], ["C", 0.5, 0.8333, 0.2401], ["C", 0.5, 0.3333, 0.2401], ["C", 0.6667, 0.6667, 0.2401], ["C", 0.8333, 0.0, 0.2401], ["C", 0.6667, 0.1667, 0.2401], ["C", 0.8333, 0.5, 0.2401], ["C", 0.0, 0.8333, 0.2401], ["C", 0.0, 0.3333, 0.2401], ["H", 0.1667, 0.6667, 0.2641], ["H", 0.3333, 0.0, 0.2641], ["H", 0.1667, 0.1667, 0.2641], ["H", 0.3333, 0.5, 0.2641], ["H", 0.5, 0.8333, 0.2641], ["H", 0.5, 0.3333, 0.2641], ["H", 0.6667, 0.6667, 0.2641], ["H", 0.8333, 0.0, 0.2641], ["H", 0.6667, 0.1667, 0.2641], ["H", 0.8333, 0.5, 0.2641], ["H", 0.0, 0.8333, 0.2641], ["H", 0.0, 0.3333, 0.2641], ["O", 0.0892, 0.8458, 0.91], ["O", 0.6483, 0.1835, 0.9138], ["O", 0.0074, 0.4947, 0.8465], ["Ti", 0.4947, 0.8144, 0.7858], ["Zr", 0.3368, 0.33, 0.6855], ["Zr", 0.9513, 0.6283, 0.6838], ["O", 0.4682, 0.6478, 0.7736], ["O", 0.9708, 0.1454, 0.7677], ["Ti", 0.8737, 0.4984, 0.8222], ["Ti", 0.7624, 0.8128, 0.7513], ["Zr", 0.8824, 0.9324, 0.688], ["O", 0.4523, 0.9901, 0.8644], ["O", 0.3335, 0.1569, 0.9644], ["O", 0.984, 0.2733, 0.9044], ["O", 0.6928, 0.809, 0.7096], ["O", 0.9268, 0.9005, 0.8565], ["O", 0.8395, 0.6688, 0.9645], ["O", 0.3615, 0.6758, 0.6519], ["O", 0.3578, 0.8371, 0.7648], ["Zr", 0.5071, 0.6854, 0.6827], ["Ti", 0.6497, 0.5478, 0.8816], ["O", 0.3884, 0.8018, 0.8223], ["O", 0.8386, 0.6669, 0.6515], ["Ti", 0.0228, 0.519, 0.749], ["Ti", 0.33, 0.9426, 0.8323], ["Ti", 0.1944, 0.9765, 0.678], ["O", 0.8634, 0.1843, 0.6509], ["O", 0.6522, 0.8378, 0.9618], ["O", 0.9236, 0.3532, 0.7248], ["O", 0.8478, 0.1907, 0.9608], ["O", 0.3224, 0.6479, 0.872], ["O", 0.0687, 0.5512, 0.9119], ["Zr", 0.6201, 0.1939, 0.8683], ["Zr", 0.9697, 0.6601, 0.9338], ["Ti", 0.504, 0.1667, 0.9414], ["O", 0.1675, 0.3218, 0.6512], ["O", 0.9328, 0.5334, 0.7842], ["O", 0.49, 0.2808, 0.7036], ["Zr", 0.0094, 0.32, 0.682], ["Ti", 0.8426, 0.0638, 0.7991], ["O", 0.3321, 0.6596, 0.9626], ["O", 0.0381, 0.0163, 0.9618], ["O", 0.1531, 0.8384, 0.9621], ["O", 0.1649, 0.8299, 0.6506], ["O", 0.7769, 0.5046, 0.7079], ["O", 0.9364, 0.9251, 0.7351], ["O", 0.7196, 0.3109, 0.8281], ["O", 0.583, 0.3556, 0.8746], ["O", 0.6572, 0.8941, 0.8203], ["Zr", 0.5238, 0.8254, 0.8605], ["O", 0.9804, 0.498, 0.964], ["O", 0.3907, 0.687, 0.7162], ["O", 0.5166, 0.5437, 0.9058], ["O", 0.7186, 0.0574, 0.8744], ["O", 0.3294, 0.1572, 0.6524], ["O", 0.9387, 0.14, 0.8323], ["Ti", 0.7828, 0.7818, 0.83], ["O", 0.3555, 0.0859, 0.9146], ["O", 0.7986, 0.6174, 0.8337], ["O", 0.6133, 0.3639, 0.7668], ["O", 0.5155, 0.0192, 0.9623], ["Zr", 0.7728, 0.1391, 0.7373], ["O", 0.501, 0.5182, 0.9653], ["O", 0.8372, 0.9705, 0.9126], ["Ti", 0.1746, 0.0185, 0.9341], ["O", 0.686, 0.8398, 0.6533], ["O", 0.4889, 0.5147, 0.711], ["O", 0.1494, 0.3504, 0.9622], ["Zr", 0.6947, 0.0146, 0.9265], ["O", 0.4628, 0.0908, 0.8089], ["O", 0.1734, 0.124, 0.7007], ["O", 0.3393, 0.9849, 0.7016], ["O", 0.4992, 0.0158, 0.6509], ["O", 0.2976, 0.3322, 0.7487], ["Ti", 0.1443, 0.6171, 0.8734], ["O", 0.627, 0.6994, 0.8577], ["O", 0.0176, 0.8406, 0.6937], ["O", 0.6698, 0.1415, 0.7], ["O", 0.707, 0.6277, 0.7517], ["O", 0.6578, 0.315, 0.6519], ["O", 0.9152, 0.123, 0.7052], ["O", 0.205, 0.4074, 0.7032], ["Ti", 0.6188, 0.2253, 0.7878], ["O", 0.2299, 0.0384, 0.842], ["O", 0.4806, 0.4953, 0.6533], ["O", 0.5305, 0.8324, 0.9086], ["Ti", 0.1042, 0.9323, 0.8709], ["O", 0.5573, 0.1085, 0.7515], ["Zr", 0.9395, 0.1007, 0.8783], ["Ti", 0.5462, 0.1657, 0.6783], ["Ti", 0.6189, 0.4541, 0.7302], ["O", 0.7795, 0.1992, 0.7832], ["O", 0.8149, 0.6045, 0.9022], ["Ti", 0.0142, 0.3632, 0.9396], ["O", 0.638, 0.3271, 0.9639], ["O", 0.0788, 0.6494, 0.7199], ["O", 0.2407, 0.0322, 0.7602], ["O", 0.1576, 0.7871, 0.8576], ["O", 0.9999, 0.4936, 0.6547], ["O", 0.118, 0.0832, 0.8962], ["O", 0.0139, 0.9982, 0.6504], ["Ti", 0.3325, 0.527, 0.7409], ["Ti", 0.3645, 0.9839, 0.7438], ["O", 0.6766, 0.9354, 0.7618], ["Zr", 0.4894, 0.6591, 0.9377], ["Zr", 0.1348, 0.1323, 0.7463], ["O", 0.1757, 0.5094, 0.7611], ["O", 0.8485, 0.8711, 0.7933]]}, "structure_after_r2scan": {"lattice_angstrom": [[9.228, 5.328, 0.0], [-9.228, 5.328, 0.0], [0.0, 0.0, 44.568]], "sites_fractional": [["Si", 0.0012, 0.4959, 0.6159], ["Si", 0.1665, 0.8289, 0.6137], ["Si", 0.0027, 0.9971, 0.614], ["Si", 0.1676, 0.3289, 0.6143], ["Si", 0.3387, 0.6663, 0.6159], ["Si", 0.333, 0.162, 0.6146], ["Si", 0.4967, 0.4963, 0.616], ["Si", 0.6713, 0.8341, 0.6161], ["Si", 0.5013, 0.9993, 0.6146], ["Si", 0.6665, 0.3279, 0.6156], ["Si", 0.833, 0.6645, 0.6152], ["Si", 0.8374, 0.1666, 0.6148], ["C", 0.1683, 0.6626, 0.6018], ["C", 0.3332, 0.9971, 0.6005], ["C", 0.1687, 0.164, 0.6004], ["C", 0.3332, 0.4975, 0.6009], ["C", 0.5038, 0.8336, 0.6015], ["C", 0.5001, 0.331, 0.6019], ["C", 0.6653, 0.6638, 0.602], ["C", 0.8359, 0.9989, 0.6011], ["C", 0.6691, 0.1648, 0.6007], ["C", 0.8341, 0.4968, 0.6021], ["C", 0.9998, 0.8296, 0.6002], ["C", 0.0029, 0.3331, 0.6007], ["Si", 0.1668, 0.6654, 0.5588], ["Si", 0.3331, 0.9996, 0.5583], ["Si", 0.1672, 0.1662, 0.5582], ["Si", 0.3333, 0.4997, 0.5586], ["Si", 0.501, 0.8335, 0.5589], ["Si", 0.4998, 0.333, 0.5589], ["Si", 0.666, 0.666, 0.559], ["Si", 0.8333, 0.9995, 0.5586], ["Si", 0.6672, 0.1663, 0.5585], ["Si", 0.8335, 0.4992, 0.559], ["Si", 0.9997, 0.8326, 0.5582], ["Si", 0.0006, 0.3338, 0.5584], ["C", 0.1667, 0.5, 0.5444], ["C", 0.3333, 0.8333, 0.5444], ["C", 0.1667, 1.0, 0.5444], ["C", 0.3333, 0.3333, 0.5444], ["C", 0.5, 0.6667, 0.5444], ["C", 0.5, 0.1667, 0.5444], ["C", 0.6667, 0.5, 0.5444], ["C", 0.8333, 0.8333, 0.5444], ["C", 0.6667, 1.0, 0.5444], ["C", 0.8333, 0.3333, 0.5444], ["C", 0.0, 0.6667, 0.5444], ["C", 0.0, 0.1667, 0.5444], ["Si", 0.1667, 0.5, 0.5019], ["Si", 0.3333, 0.8333, 0.5019], ["Si", 0.1667, 1.0, 0.5019], ["Si", 0.3333, 0.3333, 0.5019], ["Si", 0.5, 0.6667, 0.5019], ["Si", 0.5, 0.1667, 0.5019], ["Si", 0.6667, 0.5, 0.5019], ["Si", 0.8333, 0.8333, 0.5019], ["Si", 0.6667, 1.0, 0.5019], ["Si", 0.8333, 0.3333, 0.5019], ["Si", 0.0, 0.6667, 0.5019], ["Si", 0.0, 0.1667, 0.5019], ["C", 0.1667, 0.6667, 0.4877], ["C", 0.3333, 0.0, 0.4877], ["C", 0.1667, 0.1667, 0.4877], ["C", 0.3333, 0.5, 0.4877], ["C", 0.5, 0.8333, 0.4877], ["C", 0.5, 0.3333, 0.4877], ["C", 0.6667, 0.6667, 0.4877], ["C", 0.8333, 0.0, 0.4877], ["C", 0.6667, 0.1667, 0.4877], ["C", 0.8333, 0.5, 0.4877], ["C", 0.0, 0.8333, 0.4877], ["C", 0.0, 0.3333, 0.4877], ["Si", 0.1667, 0.6667, 0.4454], ["Si", 0.3333, 0.0, 0.4454], ["Si", 0.1667, 0.1667, 0.4454], ["Si", 0.3333, 0.5, 0.4454], ["Si", 0.5, 0.8333, 0.4454], ["Si", 0.5, 0.3333, 0.4454], ["Si", 0.6667, 0.6667, 0.4454], ["Si", 0.8333, 0.0, 0.4454], ["Si", 0.6667, 0.1667, 0.4454], ["Si", 0.8333, 0.5, 0.4454], ["Si", 0.0, 0.8333, 0.4454], ["Si", 0.0, 0.3333, 0.4454], ["C", 1.0, 0.5, 0.4314], ["C", 0.1667, 0.8333, 0.4314], ["C", 0.0, 0.0, 0.4314], ["C", 0.1667, 0.3333, 0.4314], ["C", 0.3333, 0.6667, 0.4314], ["C", 0.3333, 0.1667, 0.4314], ["C", 0.5, 0.5, 0.4314], ["C", 0.6667, 0.8333, 0.4314], ["C", 0.5, 1.0, 0.4314], ["C", 0.6667, 0.3333, 0.4314], ["C", 0.8333, 0.6667, 0.4314], ["C", 0.8333, 0.1667, 0.4314], ["Si", 1.0, 0.5, 0.3889], ["Si", 0.1667, 0.8333, 0.3889], ["Si", 0.0, 0.0, 0.3889], ["Si", 0.1667, 0.3333, 0.3889], ["Si", 0.3333, 0.6667, 0.3889], ["Si", 0.3333, 0.1667, 0.3889], ["Si", 0.5, 0.5, 0.3889], ["Si", 0.6667, 0.8333, 0.3889], ["Si", 0.5, 1.0, 0.3889], ["Si", 0.6667, 0.3333, 0.3889], ["Si", 0.8333, 0.6667, 0.3889], ["Si", 0.8333, 0.1667, 0.3889], ["C", 0.1667, 0.6667, 0.3748], ["C", 0.3333, 0.0, 0.3748], ["C", 0.1667, 0.1667, 0.3748], ["C", 0.3333, 0.5, 0.3748], ["C", 0.5, 0.8333, 0.3748], ["C", 0.5, 0.3333, 0.3748], ["C", 0.6667, 0.6667, 0.3748], ["C", 0.8333, 0.0, 0.3748], ["C", 0.6667, 0.1667, 0.3748], ["C", 0.8333, 0.5, 0.3748], ["C", 0.0, 0.8333, 0.3748], ["C", 0.0, 0.3333, 0.3748], ["H", 0.1667, 0.6667, 0.3507], ["H", 0.3333, 0.0, 0.3507], ["H", 0.1667, 0.1667, 0.3507], ["H", 0.3333, 0.5, 0.3507], ["H", 0.5, 0.8333, 0.3507], ["H", 0.5, 0.3333, 0.3507], ["H", 0.6667, 0.6667, 0.3507], ["H", 0.8333, 0.0, 0.3507], ["H", 0.6667, 0.1667, 0.3507], ["H", 0.8333, 0.5, 0.3507], ["H", 0.0, 0.8333, 0.3507], ["H", 0.0, 0.3333, 0.3507], ["Si", 0.9934, 0.5008, 0.001], ["Si", 0.1639, 0.8356, 0.9994], ["Si", 0.0044, 0.0035, 0.9985], ["Si", 0.1649, 0.3378, 0.9997], ["Si", 0.3303, 0.6659, 0.9992], ["Si", 0.3322, 0.1686, 0.0011], ["Si", 0.4992, 0.5024, 0.0013], ["Si", 0.6643, 0.8348, 0.999], ["Si", 0.5004, 0.0021, 0.9999], ["Si", 0.6606, 0.3338, 0.9997], ["Si", 0.8316, 0.6688, 0.0007], ["Si", 0.834, 0.1715, 0.9987], ["C", 0.164, 0.668, 0.0129], ["C", 0.3327, 0.0003, 0.0139], ["C", 0.1661, 0.1711, 0.0136], ["C", 0.3307, 0.5012, 0.0143], ["C", 0.4978, 0.8344, 0.0133], ["C", 0.4974, 0.3348, 0.0147], ["C", 0.6665, 0.6707, 0.0142], ["C", 0.8341, 0.0028, 0.0116], ["C", 0.667, 0.1686, 0.0135], ["C", 0.8281, 0.4999, 0.0144], ["C", 0.9994, 0.8361, 0.0142], ["C", 0.9979, 0.3355, 0.014], ["Si", 0.1663, 0.6671, 0.0561], ["Si", 0.3332, 0.9995, 0.0564], ["Si", 0.1666, 0.1677, 0.0562], ["Si", 0.3324, 0.4998, 0.0565], ["Si", 0.4995, 0.8333, 0.0561], ["Si", 0.4995, 0.3335, 0.0567], ["Si", 0.6669, 0.6678, 0.0564], ["Si", 0.8335, 0.0002, 0.0555], ["Si", 0.667, 0.167, 0.0562], ["Si", 0.8319, 0.4995, 0.0566], ["Si", 0.0, 0.8341, 0.0563], ["Si", 0.9994, 0.3334, 0.0565], ["C", 0.1667, 0.5, 0.0705], ["C", 0.3333, 0.8333, 0.0705], ["C", 0.1667, 1.0, 0.0705], ["C", 0.3333, 0.3333, 0.0705], ["C", 0.5, 0.6667, 0.0705], ["C", 0.5, 0.1667, 0.0705], ["C", 0.6667, 0.5, 0.0705], ["C", 0.8333, 0.8333, 0.0705], ["C", 0.6667, 1.0, 0.0705], ["C", 0.8333, 0.3333, 0.0705], ["C", 0.0, 0.6667, 0.0705], ["C", 0.0, 0.1667, 0.0705], ["Si", 0.1667, 0.5, 0.113], ["Si", 0.3333, 0.8333, 0.113], ["Si", 0.1667, 1.0, 0.113], ["Si", 0.3333, 0.3333, 0.113], ["Si", 0.5, 0.6667, 0.113], ["Si", 0.5, 0.1667, 0.113], ["Si", 0.6667, 0.5, 0.113], ["Si", 0.8333, 0.8333, 0.113], ["Si", 0.6667, 1.0, 0.113], ["Si", 0.8333, 0.3333, 0.113], ["Si", 0.0, 0.6667, 0.113], ["Si", 0.0, 0.1667, 0.113], ["C", 0.1667, 0.6667, 0.1271], ["C", 0.3333, 0.0, 0.1271], ["C", 0.1667, 0.1667, 0.1271], ["C", 0.3333, 0.5, 0.1271], ["C", 0.5, 0.8333, 0.1271], ["C", 0.5, 0.3333, 0.1271], ["C", 0.6667, 0.6667, 0.1271], ["C", 0.8333, 0.0, 0.1271], ["C", 0.6667, 0.1667, 0.1271], ["C", 0.8333, 0.5, 0.1271], ["C", 0.0, 0.8333, 0.1271], ["C", 0.0, 0.3333, 0.1271], ["Si", 0.1667, 0.6667, 0.1695], ["Si", 0.3333, 0.0, 0.1695], ["Si", 0.1667, 0.1667, 0.1695], ["Si", 0.3333, 0.5, 0.1695], ["Si", 0.5, 0.8333, 0.1695], ["Si", 0.5, 0.3333, 0.1695], ["Si", 0.6667, 0.6667, 0.1695], ["Si", 0.8333, 0.0, 0.1695], ["Si", 0.6667, 0.1667, 0.1695], ["Si", 0.8333, 0.5, 0.1695], ["Si", 0.0, 0.8333, 0.1695], ["Si", 0.0, 0.3333, 0.1695], ["C", 1.0, 0.5, 0.1835], ["C", 0.1667, 0.8333, 0.1835], ["C", 0.0, 0.0, 0.1835], ["C", 0.1667, 0.3333, 0.1835], ["C", 0.3333, 0.6667, 0.1835], ["C", 0.3333, 0.1667, 0.1835], ["C", 0.5, 0.5, 0.1835], ["C", 0.6667, 0.8333, 0.1835], ["C", 0.5, 1.0, 0.1835], ["C", 0.6667, 0.3333, 0.1835], ["C", 0.8333, 0.6667, 0.1835], ["C", 0.8333, 0.1667, 0.1835], ["Si", 1.0, 0.5, 0.226], ["Si", 0.1667, 0.8333, 0.226], ["Si", 0.0, 0.0, 0.226], ["Si", 0.1667, 0.3333, 0.226], ["Si", 0.3333, 0.6667, 0.226], ["Si", 0.3333, 0.1667, 0.226], ["Si", 0.5, 0.5, 0.226], ["Si", 0.6667, 0.8333, 0.226], ["Si", 0.5, 1.0, 0.226], ["Si", 0.6667, 0.3333, 0.226], ["Si", 0.8333, 0.6667, 0.226], ["Si", 0.8333, 0.1667, 0.226], ["C", 0.1667, 0.6667, 0.2401], ["C", 0.3333, 0.0, 0.2401], ["C", 0.1667, 0.1667, 0.2401], ["C", 0.3333, 0.5, 0.2401], ["C", 0.5, 0.8333, 0.2401], ["C", 0.5, 0.3333, 0.2401], ["C", 0.6667, 0.6667, 0.2401], ["C", 0.8333, 0.0, 0.2401], ["C", 0.6667, 0.1667, 0.2401], ["C", 0.8333, 0.5, 0.2401], ["C", 0.0, 0.8333, 0.2401], ["C", 0.0, 0.3333, 0.2401], ["H", 0.1667, 0.6667, 0.2641], ["H", 0.3333, 0.0, 0.2641], ["H", 0.1667, 0.1667, 0.2641], ["H", 0.3333, 0.5, 0.2641], ["H", 0.5, 0.8333, 0.2641], ["H", 0.5, 0.3333, 0.2641], ["H", 0.6667, 0.6667, 0.2641], ["H", 0.8333, 0.0, 0.2641], ["H", 0.6667, 0.1667, 0.2641], ["H", 0.8333, 0.5, 0.2641], ["H", 0.0, 0.8333, 0.2641], ["H", 0.0, 0.3333, 0.2641], ["O", 0.0612, 0.8375, 0.9108], ["O", 0.6341, 0.1701, 0.9117], ["O", 0.0239, 0.495, 0.845], ["Ti", 0.4908, 0.8065, 0.7848], ["Zr", 0.3342, 0.3229, 0.6858], ["Zr", 0.952, 0.6234, 0.6828], ["O", 0.4644, 0.6389, 0.7741], ["O", 0.9735, 0.1353, 0.7679], ["Ti", 0.8897, 0.4996, 0.8212], ["Ti", 0.7623, 0.8026, 0.7512], ["Zr", 0.88, 0.9226, 0.6876], ["O", 0.4428, 0.9679, 0.8681], ["O", 0.3329, 0.1544, 0.9644], ["O", 0.9811, 0.2735, 0.9042], ["O", 0.6923, 0.7959, 0.7096], ["O", 0.9191, 0.8926, 0.8571], ["O", 0.8387, 0.6671, 0.9644], ["O", 0.3601, 0.6715, 0.652], ["O", 0.3417, 0.8138, 0.765], ["Zr", 0.5066, 0.6777, 0.6817], ["Ti", 0.6304, 0.5247, 0.8814], ["O", 0.3879, 0.7959, 0.8221], ["O", 0.8374, 0.6659, 0.6518], ["Ti", 0.0247, 0.5101, 0.7476], ["Ti", 0.3285, 0.9277, 0.8354], ["Ti", 0.1934, 0.9712, 0.678], ["O", 0.8581, 0.1816, 0.6509], ["O", 0.6495, 0.8335, 0.9617], ["O", 0.9204, 0.3422, 0.7243], ["O", 0.8451, 0.1869, 0.9608], ["O", 0.3277, 0.639, 0.8727], ["O", 0.0669, 0.5483, 0.9119], ["Zr", 0.6119, 0.1781, 0.8637], ["Zr", 0.9537, 0.6458, 0.9324], ["Ti", 0.5004, 0.1606, 0.9403], ["O", 0.1646, 0.3163, 0.6512], ["O", 0.9394, 0.5294, 0.7825], ["O", 0.488, 0.2745, 0.7038], ["Zr", 0.0075, 0.3123, 0.6812], ["Ti", 0.8438, 0.0535, 0.799], ["O", 0.3329, 0.6576, 0.9625], ["O", 0.035, 0.0133, 0.9622], ["O", 0.1556, 0.8389, 0.9622], ["O", 0.1625, 0.8246, 0.6506], ["O", 0.7773, 0.4995, 0.7075], ["O", 0.9361, 0.917, 0.735], ["O", 0.7367, 0.3167, 0.8273], ["O", 0.5687, 0.3364, 0.8719], ["O", 0.656, 0.8832, 0.8202], ["Zr", 0.5263, 0.8151, 0.8605], ["O", 0.977, 0.4931, 0.9638], ["O", 0.3925, 0.6798, 0.7164], ["O", 0.5021, 0.5243, 0.9059], ["O", 0.715, 0.0494, 0.873], ["O", 0.3288, 0.1532, 0.6527], ["O", 0.9396, 0.134, 0.8318], ["Ti", 0.7826, 0.7706, 0.8299], ["O", 0.3405, 0.0666, 0.9154], ["O", 0.8155, 0.6187, 0.832], ["O", 0.619, 0.3496, 0.7657], ["O", 0.513, 0.0158, 0.9621], ["Zr", 0.7711, 0.1285, 0.737], ["O", 0.5024, 0.5147, 0.9653], ["O", 0.8425, 0.9777, 0.9131], ["Ti", 0.1696, 0.9989, 0.9372], ["O", 0.6837, 0.8354, 0.6534], ["O", 0.4887, 0.5078, 0.7108], ["O", 0.1485, 0.3469, 0.9622], ["Zr", 0.6913, 0.0111, 0.926], ["O", 0.4911, 0.1003, 0.8192], ["O", 0.1704, 0.1169, 0.7011], ["O", 0.3377, 0.979, 0.7017], ["O", 0.498, 0.012, 0.651], ["O", 0.2997, 0.3215, 0.7474], ["Ti", 0.1497, 0.6101, 0.8741], ["O", 0.6224, 0.6791, 0.8566], ["O", 0.0183, 0.8344, 0.6941], ["O", 0.6564, 0.1307, 0.7026], ["O", 0.7013, 0.6153, 0.7526], ["O", 0.6565, 0.3108, 0.6523], ["O", 0.9083, 0.1125, 0.7045], ["O", 0.205, 0.4014, 0.703], ["Ti", 0.6226, 0.2173, 0.7894], ["O", 0.2145, 0.0116, 0.8381], ["O", 0.4787, 0.4902, 0.6533], ["O", 0.5389, 0.823, 0.908], ["Ti", 0.0993, 0.9306, 0.8709], ["O", 0.5428, 0.0821, 0.7565], ["Zr", 0.9415, 0.1018, 0.8781], ["Ti", 0.543, 0.1599, 0.6781], ["Ti", 0.6189, 0.4454, 0.7299], ["O", 0.7788, 0.1875, 0.783], ["O", 0.7963, 0.5775, 0.9019], ["Ti", 0.0112, 0.3574, 0.9401], ["O", 0.6365, 0.3185, 0.9634], ["O", 0.0807, 0.6402, 0.7184], ["O", 0.241, 0.0194, 0.7615], ["O", 0.1629, 0.7815, 0.8615], ["O", 0.9991, 0.4889, 0.6545], ["O", 0.1207, 0.0861, 0.892], ["O", 0.0126, 0.9947, 0.6506], ["Ti", 0.3336, 0.5192, 0.7402], ["Ti", 0.357, 0.9647, 0.744], ["O", 0.6755, 0.9233, 0.761], ["Zr", 0.4862, 0.6513, 0.9378], ["Zr", 0.1375, 0.1218, 0.747], ["O", 0.1739, 0.4955, 0.7602], ["O", 0.8491, 0.8635, 0.7932]]}, "definitions": "The barrier for holes is the channel's valence edge less the insulator's, and that for electrons is the insulator's conduction edge less the channel's. By our own rule, the glass's valence edge passes over one filled level for every 20 anions, which in oxides usually puts it 0.2 to 0.7 eV under the highest, and with nitrogen can put it further. Its conduction edge passes over up to as many empty levels that are spread over fewer than ten atoms.", "run_times": ["r²SCAN and HSE06 on the channel's crystal (8 atoms): 8 s on 16 vCPUs (Intel Xeon).", "melt, quench and vibrations of the glass with PET-MAD, 6 runs (105 atoms): 2,243 to 2,755 s each on 4 vCPUs (AMD EPYC).", "r²SCAN relaxation of the glass in the DFT code, 6 runs (105 atoms): 144 to 437 s each on 16 vCPUs (AMD EPYC, Intel Xeon).", "levels of the glass in the DFT code, once with HSE06 and twice with dielectric-dependent PBE0, 6 runs (105 atoms): 324 to 544 s each on 16 vCPUs (AMD EPYC, Intel Xeon).", "melt and quench of the insulator on the channel with PET-MAD, 10 runs (276 atoms): 504 to 1,427 s each on 16 vCPUs (AMD EPYC, Intel Xeon).", "r²SCAN relaxation of the stack in the DFT code, 10 runs (372 atoms): 204 to 576 s each on 16 vCPUs (Intel Xeon)."]}